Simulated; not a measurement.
{"step": "SiCl4* → SiCl3* + Cl*", "covered_by": "Si*, 16 in the cell, or 13.7 a nm²", "face": "CoSi(100)", "about": "Part of a network of reactions for the thermal atomic layer deposition of CoSi on itself. The slab was cut from the crystal at rev-vdW-DF2's lattice (a = 4.419 Å), and is 7.5 Å thick, with its lowest 50% of atoms held and Co and Si outermost. In rev-vdW-DF2 it had the lowest surface energy, by only 1 to 3%, of 29 endings of 6 low-index faces that aren't polar, each in its smallest cell, at chemical potentials midway between those of the film's equilibria with its two neighbouring solids. In rev-vdW-DF2's tests of this slab with Cl, CO and an adatom, a finer k-mesh than the energies' moved an energy of adsorption by up to 0.008 eV (0.5%), a wider cell (where the site was the same) by 0.005 eV (0.3%), and more held layers by 0.01 eV (0.7%), where the percentages are of those energies' mean size. The clean slab has no moment in rev-vdW-DF2, but r²SCAN+rVV10 has a magnetic state that is 20 meV an atom lower, which isn't used.", "method": "Plane-wave PAW DFT in our DFT code. rev-vdW-DF2 made the structures and vibrations, from starts that learned potentials proposed, and r²SCAN+rVV10, optB88-vdW and RPBE are single points on those structures. optB88-vdW is close kin to rev-vdW-DF2, so their agreement shows little. RPBE has no dispersion, so it binds large fragments too weakly, to the slab and to each other. A star marks what is adsorbed. Energies are electronic, with no zero-point energy unless they say so. PET-MAD ran with D3 dispersion. The slab is Co48Si48, with its lowest 48 atoms held, in a cell of 1.17 nm² by 27.5 Å, with a dipole correction. Its k-mesh is 2×2 shifted for structures and 3×3 for energies, which are extrapolated from a Gaussian smearing of 0.2 eV. Each energy had a search for lower electronic states. rev-vdW-DF2's also tested for a magnet, and the other methods have spin only where it found one. In a bond or a structure the slab's atoms are marked (s) and the layer's (l), and z is from the slab's highest atom under the layer alone. Atoms count as bonded within 1.22 times the sum of their covalent radii plus 0.1 Å, and hollows of different stacking aren't told apart. Wavenumbers are with the slab held still, so by the reduced mass the stretch of a bond to one of its atoms is too low, by up to about half where that atom is much the lighter. The layer is held still too, so the stretch of a heavy atom's bond to one of its light atoms can be several times too low. The layer serves as the surface. Its atoms stay near their places in the lowest arrangement found in which all touch the slab, and none of the slab's moves by over about 1.8 Å. Each energy is taken against that layer alone. Whatever the equation names is added to the whole layer. Whether such a layer would form, or last at a process's temperature, isn't tested here. Each reactant and product is at its lowest found, in a cell of its own with the whole layer. But SiCl4* was sought by landing the free molecule, so a lower form may lie behind a barrier. A path may pass through such a form, and the values still count from the given one.", "the_layer_alone_in_rev-vdW-DF2": {"copies_by_their_bonds": {"Si to 1 Co and 1 Si": 6, "Si to 2 Co and 1 Si": 3, "Si to 1 Co": 2, "Si to 2 Co and 2 Si": 2, "Si to 1 Si": 2, "Si to 2 Co and 3 Si": 1}, "contacts_of_bonding_length_between_copies": {"Si–Si": 22}}, "search": "The learned potential PET-MAD began 18 scans and 40 guesses with the bonds half made, and refined the lowest. DFT tried 3 of its lowest paths, and a lower one may exist. Moves between sites are taken to be faster than the step.", "known_errors": ["Against 15 barriers of small molecules on Ru, Rh, Ir and NiAl, derived from measurements (three are those of functionals that match molecular beams, one of them RPBE), the mean absolute error was 0.41 eV (46% of the mean size) in rev-vdW-DF2, 0.50 (55%) in r²SCAN+rVV10, 0.35 (39%) in optB88-vdW and 0.16 (18%) in RPBE. On average rev-vdW-DF2 put the 7 from the gas 0.56 eV (77%) too low, the 5 splittings on the surface 0.29 eV (31%) too low and the 3 recombinations 0.28 eV (22%) too high. In rev-vdW-DF2, 29 differences between them of over 0.2 eV (0.87 on average) were 58% off, and 86% had the right sign. So rev-vdW-DF2 missed our pass mark (0.2 eV and 25%, with differences under 50% off and 85% right in sign). RPBE met it. Trends between faces are barely tested. No measured case had a halogen, a precursor or a large ligand, or was on Mo or a silicide.", "That check is of clean faces. Among spectators only two values were checked, water's binding among O on Ru and CO's barrier to burning among O on Rh (with 0.44 of a layer, against the measured 0.5), and the mean absolute error was 0.18 eV (20% of the mean size) in rev-vdW-DF2, 0.33 (37%) in r²SCAN+rVV10, 0.18 (21%) in optB88-vdW and 0.27 (30%) in RPBE. These are too few for a pass.", "A lower arrangement may exist. A fragment that is no step's reactant has seldom had such a start.", "Of 161 random states and tops on covered faces, a search twice as long from another seed found one lower by over 0.1 eV for 29 (18%), by 1.12 eV at most, and only a higher one for 25. It found one for 1 of the 2 that had none.", "In 14 random cases with no spin in the narrower cells, VASP's r²SCAN+rVV10 gave the saddles' heights over their two ends within 0.008 eV of this program's on average (1.0% of their mean size), and 0.04 eV at worst."], "outcome": "The top is a saddle that was converged on DFT's forces, with a negative curvature along its mode. DFT relaxations from its two sides gave the structures before and after it. Those could stop at 0.05 eV/Å, so either may be a shelf and no true minimum. The saddle's mode hardly changes the reacting Si–Cl distance, so it's mainly another motion, such as a turn, a slide or an approach to the slab.", "top_above_the_reactants_eV": {"covered": {"rev-vdW-DF2": 0.55, "r²SCAN+rVV10": 0.7, "optB88-vdW": 0.58, "RPBE": 0.92, "range": "0.37 eV, 54% of their mean size (0.15 eV without RPBE)"}, "clean": {"rev-vdW-DF2": 0.52, "r²SCAN+rVV10": 0.64, "optB88-vdW": 0.57, "RPBE": 0.82}}, "top_above_the_free_molecule_eV": {"covered": {"rev-vdW-DF2": 0.11, "r²SCAN+rVV10": 0.25, "optB88-vdW": 0.02, "RPBE": 1.16, "range": "1.14 eV, 296% of their mean size (0.23 eV without RPBE)", "signs": "too near zero to tell"}, "clean": {"rev-vdW-DF2": -0.11, "r²SCAN+rVV10": -0.1, "optB88-vdW": -0.15, "RPBE": 1.08}}, "rise_of_the_top_from_the_clean_face_eV": {"rev-vdW-DF2": 0.22, "r²SCAN+rVV10": 0.35, "optB88-vdW": 0.17, "RPBE": 0.08, "range": "0.27 eV, 132% of their mean size (0.18 eV without RPBE)", "signs": "agree"}, "rates": {"about": "By transition-state theory, at kT/h over the highest in free energy of the top and the two sides, with no tunnelling, diffusion or count of equivalent paths. Where two fragments meet, a constant is per site, and is to be multiplied by both coverages. The adsorbate's atoms vibrate harmonically on a rigid slab, with imaginary modes and those under 50 cm⁻¹ raised to that, which understates the entropy of what is loosely bound. They leave out the layer's own vibrations and the entropy of its arrangements. The products apart have no energy here, so no rise to them is counted.", "°C": [200, 300, 400], "forward": {"rev-vdW-DF2_zero_point_change_to_the_top_eV": -0.03, "rev-vdW-DF2_prefactor_over_the_top_at_300_°C_per_s": "9.9e+11", "log10_rate_constant_per_s": {"rev-vdW-DF2": [6.4, 7.4, 8.1], "r²SCAN+rVV10": [4.8, 6.1, 7.0], "optB88-vdW": [6.1, 7.2, 7.9], "RPBE": [2.5, 4.2, 5.4], "range": [3.9, 3.2, 2.7], "range_without_RPBE": [1.6, 1.3, 1.1]}}, "from_the_gas": {"about": "Of an ideal gas that is trapped at every collision, and then either leaves or takes this step, on 15 sites a nm².", "collisions_per_site_and_s_at_10_Pa": [6200.0, 5600.0, 5200.0], "log10_chance_per_collision": {"rev-vdW-DF2": [-5.2, -4.8, -4.5], "r²SCAN+rVV10": [-6.6, -6.0, -5.5], "optB88-vdW": [-4.3, -4.1, -3.9], "RPBE": [-16.4, -14.0, -12.4], "range": [12.1, 9.9, 8.5], "range_without_RPBE": [2.3, 1.9, 1.6]}}}, "in_rev-vdW-DF2": {"apart": {"SiCl4*": "no bond to the slab", "Cl*": "Cl to 1 Si"}, "along_the_path": {"before": {"eV_against_the_top_on_the_structures_mesh": -0.5, "parting_Si2–Cl4_Å": 2.04, "bonded": "no bond to the slab"}, "top": {"eV_against_the_top_on_the_structures_mesh": 0.0, "parting_Si2–Cl4_Å": 2.18, "bonded": "Si to 1 Si"}, "after": {"eV_against_the_top_on_the_structures_mesh": -0.69, "parting_Si2–Cl4_Å": 3.08, "bonded": "Si to 1 Si; Cl to 1 Si"}}, "at_the_top": {"bonds_to_the_slab_Å": {"Si2–Si(l)": [2.55]}, "own_bonds_Å": {"Cl1–Si2": 2.1, "Si2–Cl3": 2.1, "Si2–Cl4": 2.18, "Si2–Cl5": 2.19}, "bader_charge_e": -0.47, "bader_charges_e": {"Cl1": -0.71, "Si2": 2.38, "Cl3": -0.73, "Cl4": -0.71, "Cl5": -0.7}, "work_function_eV": {"the_layer_alone": 4.54, "with_it": 5.63}, "wavenumbers_cm-1": "28i 18 32 36 70 91 134 145 200 209 224 286 418 460 487", "structure_Å": "Cl1 0.00 0.00 6.57; Si2 -0.34 0.28 4.51; Cl3 -1.25 2.18 4.59; Cl4 1.79 0.35 4.07; Cl5 -1.87 -1.28 4.47; Si(l) -0.53 -0.02 1.99"}}, "notes": ["SiCl4* is bound differently on the clean face (Cl to 1 Co), so the two faces' values are of unlike states.", "SiCl4* is taken as it lands from the gas, with no full bond from its Si to the slab. A form with one may be much lower, and may be the one in which it lands on another face.", "The two faces' tops are bound in unlike ways, so their difference includes a change of path.", "In RPBE the reactant lies above the free molecule at this structure, so barriers and rates from that state mean little there."], "run_times": ["a search for a fragment's layers with the learned potential PET-MAD (120 atoms): 4,148 s on 16 vCPUs (AMD EPYC).", "anneals by molecular dynamics, and relaxations with a learned potential, and not DFT (112 atoms): 157 s on one shared H100.", "relaxations with a learned potential, and not DFT (112 atoms): 2 s on one shared H100.", "rev-vdW-DF2 relaxation of a slab in our DFT code, 5 runs (112 atoms): 84 to 183 s each on 16 vCPUs (AMD EPYC).", "rev-vdW-DF2 single point on a slab in our DFT code, with a search for lower electronic states, 4 runs (112 to 117 atoms): 28 to 774 s each on 16 vCPUs (AMD EPYC, Intel Xeon).", "a search for a fragment's poses with the learned potential PET-MAD (117 atoms): 717 s on 16 vCPUs (Intel Xeon).", "a search for a step's saddles with the learned potential PET-MAD (117 atoms): 2,574 s on 16 vCPUs (AMD EPYC).", "rev-vdW-DF2 search for a saddle and its ends in our DFT code, with the learned potential PET-MAD choosing the steps (117 atoms): 1,757 s on 16 vCPUs (Intel Xeon).", "r²SCAN+rVV10 single point on a slab in our DFT code, with a search for lower electronic states, 2 runs (112 to 117 atoms): 259 to 271 s each on 16 vCPUs (Intel Xeon).", "optB88-vdW single point on a slab in our DFT code, with a search for lower electronic states, 2 runs (112 to 117 atoms): 52 to 151 s each on 16 vCPUs (AMD EPYC, Intel Xeon).", "RPBE single point on a slab in our DFT code, with a search for lower electronic states, 2 runs (112 to 117 atoms): 65 to 97 s each on 16 vCPUs (AMD EPYC).", "rev-vdW-DF2 force constants of an adsorbate by finite differences in our DFT code (117 atoms): 857 s on 16 vCPUs (Intel Xeon)."]}